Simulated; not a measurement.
{"material": "amorphous Si₈₄Sr₁₆ oxynitride with 73% N", "nominal_atomic_percent": {"N": 41.91, "O": 15.5, "Si": 35.78, "Sr": 6.81}, "how_its_cells_were_made": "The learned potential PET-MAD-S 1.6 cooled 6 melts of about 101 atoms (starting temperature 3600 to 4100 K) at 79 to 90 K/ps, with its pressure corrected to DFT's, to 45% of their starting temperature, and then to 300 K in a few ps. VASP, in r²SCAN+rVV10 without spin, then relaxed each glass's atoms and volume at 0 K. Springs kept the hot anions from pairing. So fast a quench leaves more disorder than a real glass has, and the composition may really crystallise or unmix.", "cell": "Number 6 of 6. One cell's values scatter about the glass's.", "atoms_in_the_cell": {"N": 42, "O": 16, "Si": 36, "Sr": 7}, "structure": {"method": "A learned potential's quench, last relaxed in r²SCAN+rVV10 by our DFT code.", "cubic_cell_side_angstrom": 10.944, "positions_angstrom": {"N": [[1.78, 7.11, 1.11], [0.74, 4.51, 1.85], [10.88, 2.37, 3.74], [6.13, 9.81, 3.76], [7.68, 6.2, 5.02], [5.06, 3.91, 8.51], [5.61, 6.67, 9.49], [2.77, 5.55, 5.53], [0.06, 3.44, 10.02], [10.39, 9.39, 7.53], [7.84, 9.21, 8.01], [8.52, 6.34, 2.23], [2.76, 3.18, 4.1], [10.25, 8.37, 0.83], [4.36, 0.55, 10.44], [3.31, 5.6, 2.73], [2.44, 3.65, 7.63], [10.34, 6.05, 10.92], [7.15, 4.93, 0.3], [1.65, 1.34, 5.95], [8.05, 7.5, 10.48], [3.61, 9.12, 2.7], [3.02, 3.05, 10.43], [9.39, 3.71, 1.42], [3.02, 7.52, 7.36], [6.21, 1.15, 8.49], [1.96, 9.88, 1.03], [4.58, 9.44, 8.38], [3.41, 1.15, 1.98], [7.18, 0.95, 1.93], [5.39, 6.12, 6.75], [4.82, 7.48, 4.85], [2.93, 5.64, 9.47], [7.2, 3.74, 2.97], [1.55, 10.66, 3.79], [1.13, 7.88, 9.39], [5.37, 2.32, 3.54], [5.2, 4.84, 4.49], [8.81, 10.27, 10.21], [6.15, 9.47, 10.17], [6.45, 2.79, 6.11], [3.58, 9.64, 5.61]], "O": [[9.06, 0.92, 7.82], [0.52, 10.41, 9.76], [1.63, 1.51, 8.74], [7.46, 5.41, 8.53], [0.92, 5.9, 7.51], [8.68, 9.86, 2.27], [3.85, 0.77, 4.55], [4.02, 8.18, 0.1], [4.02, 1.64, 7.27], [0.65, 3.83, 5.77], [9.96, 7.4, 4.55], [2.02, 9.96, 7.7], [5.3, 2.75, 0.93], [8.3, 0.27, 4.56], [1.14, 1.41, 0.41], [9.76, 4.79, 3.94]], "Si": [[2.52, 0.04, 5.12], [3.95, 1.86, 0.41], [2.03, 6.68, 8.53], [1.86, 5.71, 2.03], [6.37, 2.38, 2.2], [4.64, 9.03, 4.17], [9.58, 9.97, 0.84], [3.36, 4.09, 9.01], [10.64, 4.41, 0.38], [6.05, 6.22, 5.14], [1.68, 4.76, 6.61], [5.32, 10.83, 9.26], [9.16, 10.32, 8.26], [0.77, 9.38, 8.55], [9.16, 7.05, 0.8], [5.8, 5.46, 8.2], [7.53, 10.78, 3.18], [8.0, 4.7, 1.76], [10.44, 3.73, 2.86], [3.49, 4.76, 4.17], [1.23, 2.61, 4.76], [0.71, 10.81, 0.35], [4.99, 8.28, 9.66], [0.47, 7.4, 10.92], [8.98, 6.28, 3.93], [7.71, 9.04, 9.72], [3.87, 6.72, 6.14], [2.86, 8.45, 1.25], [3.35, 9.18, 7.24], [5.49, 2.44, 7.54], [6.16, 3.44, 4.51], [2.56, 10.6, 2.47], [1.38, 2.43, 10.08], [7.19, 6.1, 10.07], [2.41, 1.96, 7.38], [3.78, 1.95, 3.47]], "Sr": [[10.32, 9.72, 4.47], [6.43, 10.7, 6.2], [5.44, 10.21, 1.35], [8.43, 2.02, 10.11], [4.61, 5.21, 0.59], [9.22, 7.07, 7.03], [9.13, 2.35, 5.76]]}}, "density": {"method": "The volume that VASP's r²SCAN+rVV10 gave after the learned potential's quench.", "known_error": "It was 4% from the measured density (root mean square) in 45 oxide glasses and dense films.", "g_per_cm3": 3.13}, "thermal_conductivity": {"method": "Calculated by the harmonic theory of Allen and Feldman, in r²SCAN+rVV10 without spin, by our plane-wave PAW DFT code. That relaxed the cell's atoms again at its volume, to 0.003 eV/Å, and found its force constants by perturbation theory, at 500 eV and Γ. They were interpolated to 4×4×4 wavevectors. The long-ranged forces of the Born charges are left out in this cell, where the filled and empty levels at that k-point, which may be a defect's, lie within 0.5 eV, and the levels there are smeared by 0.05 eV. A mode's diffusivity sums its couplings to the others by the heat flux, and we gave that sum's delta function a Gaussian's standard deviation of 1.5 meV, which is four spacings of the lower half of the modes. The modes have Bose–Einstein statistics, and the structure is frozen at every temperature. Anharmonicity, the long free paths of sound waves, any electrons' heat and a film's interfaces are left out.", "known_error": "It usually reads low, and it failed its check on films. For about 55 bulk oxide glasses at room temperature, it gave a median 0.8 of the measured value, and 0.65 to 1.1 for eight in ten. About a quarter of those were measured as diffusivities, which we multiplied by our own heat capacities. For 19 oxide and nitride films the median was 0.8 too, but that range was 0.5 to 1.6, and it predicted the changes between one laboratory's films no better than assuming none. In–Zn and In–Ga–Zn oxides read 0.45 to 0.75, and no oxide of Hf or Zr could be checked. Other temperatures are nearly unchecked, and the cold values can be much lower still, as Si₃N₄'s was at 100 K.", "at_300_k_w_per_m_k": 0.904, "along_x_y_and_z_at_300_k_w_per_m_k": [0.835, 0.905, 0.97], "by_temperature_w_per_m_k": {"100 K": 0.367, "150 K": 0.57, "200 K": 0.72, "250 K": 0.827, "300 K": 0.904, "400 K": 1.0, "500 K": 1.06, "600 K": 1.09}}, "run_times": ["r²SCAN+rVV10 relaxation, perturbation theory and Allen–Feldman sums in our DFT code (101 atoms): 454 s on 16 vCPUs (AMD EPYC)."]}